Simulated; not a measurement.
{"formula": "ScSn2", "space_group": "I4_1/amd", "property": "Mössbauer parameters", "of": {"nucleus": "119Sn"}, "method": {"name": "r²SCAN", "program": "dft", "known_error": "In our tests its isomer shifts missed 27 measured ones by 0.12 mm/s on average, and its splittings were typically a quarter off, and too large for tin(II)."}, "notes": ["The parameters are for atoms at rest. The splitting has the sign of eQVzz, for the excited nucleus's tabulated quadrupole moment Q of −132 mb (Stone, IAEA, INDC(NDS)-0833, 2021). A site's number counts its element's sites in the structure's order.", "The isomer shift is against CaSnO₃ or SnO₂, from the density at the nucleus by a straight line that is fitted to measured shifts. How well it ranks similar crystals hasn't been tested.", "Spin–orbit coupling is left out, which can move the gradients at and beside Sn. In our tests it moved some heavy elements' by next to nothing, and Bi's in Bi₂Se₃ by over half."], "values": {"sites": {"Sn1": {"isomer_shift_mm_per_s": 2.16, "quadrupole_splitting_mm_per_s": 0.85, "Vzz_1e21_V_per_m2": -10.3, "asymmetry": 0, "Vzz_axis": "along c"}, "Sn2": {"isomer_shift_mm_per_s": 2.18, "quadrupole_splitting_mm_per_s": 0.71, "Vzz_1e21_V_per_m2": -8.55, "asymmetry": 0, "Vzz_axis": "along c"}, "Sn3": {"isomer_shift_mm_per_s": 2.14, "quadrupole_splitting_mm_per_s": -1.62, "Vzz_1e21_V_per_m2": 18.4, "asymmetry": 0.61, "Vzz_axis": "along c"}}, "mean_isomer_shift_mm_per_s": 2.16}, "structure": {"origin_choice": 2, "cell": {"a": 4.241, "c": 31.386}, "sites": [["Sc", "8e", 0, 0.25, 0.0491], ["Sn", "4a", 0, 0.75, 0.125], ["Sn", "4b", 0, 0.25, 0.375], ["Sn", "8e", 0, 0.25, 0.2174]], "relaxed_in": "r²SCAN", "starting_structure": "a measured one from the Crystallography Open Database"}, "ground_state": {"method": "r²SCAN", "program": "dft", "energy_above_hull_meV_per_atom": 0, "magnetic_order": "none"}, "notes_on_the_results": {"notes": ["By Löwdin's projections, Sn1's valence shell holds 1.46 s and 2.73 p electrons, of which the p orbital along the axis of Vzz holds 1.04 electrons, and the two across it 0.84 each on average; Sn2's valence shell holds 1.46 s and 2.72 p electrons, of which the p orbital along the axis of Vzz holds 1.03 electrons, and the two across it 0.85 each on average; Sn3's valence shell holds 1.48 s and 2.90 p electrons, of which the p orbital along the axis of Vzz holds 0.80 electrons, and the two across it 1.05 each on average. These counts move charge from anions to cations, so they compare only between sites with like neighbours, and to about 0.03 electron. They can explain a change of tens of percent in a gradient, but no smaller one. In a few test crystals an s electron was worth about +3.6 mm/s of shift, and a p electron −0.4."]}, "run_times": {"this_property": ["r²SCAN single point with electric field gradients (12 atoms, 675 k-points): 9 s on 16 vCPUs (AMD EPYC).", "r²SCAN single point with electric field gradients (12 atoms, 324 k-points): 25 s on 4 vCPUs (Intel Xeon).", "r²SCAN single point (12 atoms, 324 k-points): 81 s on 4 vCPUs (Intel Xeon).", "Together these used 9.5 vCPU-minutes."]}}